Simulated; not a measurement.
{"material": "amorphous Hf₅₃Sr₃₀Sc₁₇ oxide", "family": "amorphous high-κ oxides", "design": {"base": "Hf", "second": "Sr", "second_percent": 30, "third": "Sc", "third_percent": 17, "fourth": null, "fourth_percent": 0, "nitrogen": 0}, "nominal_atomic_percent": {"Hf": 20.27, "O": 61.76, "Sc": 6.5, "Sr": 11.47}, "method": "One cell of this glass, which learned potentials quenched from the melt and DFT then relaxed. One cell's values scatter about the glass's. Springs kept the hot anions from pairing. So fast a quench leaves more disorder than a real glass has, and the composition may really crystallise or unmix. VASP then calculated the cells in r²SCAN+rVV10 at one k-point, without spin. A cell counts as relaxed if no force is over 0.15 eV/Å. A learned potential proposes how the ions follow a strain or a field, and directions in which it slides are pinned. That can leave one cell's modulus a fifth too high. The moduli are Voigt's averages, an upper bound. Neighbours are counted within 1.32 times the cation's usual distance to its three nearest anions, and their means are over the cations. The mean bond length averages each kind of bond's median. The formation energy is from the elements' crystals and molecules, whose runs had their own cutoff and k-meshes, with no correction. The electrons' responses are plain r²SCAN's. The spectrum is of independent electrons on a finer mesh, with the empty bands raised by HSE06's shift. Tauc's line is fitted where α is 30,000 to 200,000 per cm, and no gap is given where it ends well below the cells' lowest transitions. The index is at 633 nm, from ε∞ in a finite field, with that spectrum's dispersion.", "check_against_measurements": {"summary": "Against measurements on dense films and bulk glasses of oxides and oxynitrides, this method's mean error, and its root-mean-square error in a change, were: density 1% low and 5% (45 cases); Young's modulus 18% low and 21% (29 cases); index 1% high and 3% (34 cases); dielectric constant κ 3% low and 37% (76 cases); Tauc gap 13% low and 23% (31 cases, and 1 with no value). Over amorphous materials of all sorts, they were 1% high and 2% for 50 bond lengths, and 1% high and 13% for 53 coordination numbers. No formation energy or thermal conductivity was compared.", "properties": {"density": {"bar": "met", "least_change_taken_as_resolved": "12%"}, "Young's modulus": {"bar": "missed, with an error in a change of 21% (23% among films), against a bar of 11% and 64% for predicting no change", "least_change_taken_as_resolved": "26%"}, "refractive index": {"bar": "missed, with an error in a change of 4.1% among films, against a bar of 3.5% and 19% for predicting no change", "least_change_taken_as_resolved": "7%"}, "dielectric constant κ": {"bar": "missed, with an error in a change of 37% (45% among films), against a bar of 15% and 90% for predicting no change", "least_change_taken_as_resolved": "57%"}, "Tauc gap": {"bar": "missed, with an error in a change of 23%, against a bar of 9% and 39% for predicting no change", "least_change_taken_as_resolved": "26%"}, "mean bond length": {"bar": "missed, with an error in a change of 2.7% among films, against a bar of 2% and 22% for predicting no change", "least_change_taken_as_resolved": "4%"}, "mean coordination number": {"bar": "missed, with an error in a change of 13% (15% among films), against a bar of 10% and 69% for predicting no change", "least_change_taken_as_resolved": "17%"}}}, "atoms_in_the_cell": {"Hf": 20, "O": 60, "Sc": 6, "Sr": 11}, "density_g_per_cm3": 7.096, "youngs_modulus_gpa": 108.906, "mean_coordination": 6.081, "mean_bond_length_angstrom": 2.24, "formation_energy_ev_per_atom": -3.658, "bulk_modulus_gpa": 96.103, "shear_modulus_gpa": 41.531, "failures": [], "structure_from_the_learned_potential": {"cubic_cell_side_angstrom": 11.067, "positions_angstrom": {"Hf": [[4.672, 10.232, 1.786], [1.14, 3.77, 9.839], [10.324, 5.122, 6.597], [6.5, 6.273, 6.805], [1.884, 2.861, 5.388], [6.37, 0.226, 10.263], [1.101, 0.947, 3.0], [7.718, 8.439, 9.298], [2.448, 6.265, 7.083], [2.594, 0.493, 10.817], [4.529, 0.414, 4.731], [4.909, 3.766, 5.918], [10.115, 1.097, 6.574], [7.166, 5.416, 1.124], [10.073, 8.573, 7.229], [5.282, 7.439, 10.699], [6.859, 1.309, 6.923], [9.154, 0.184, 3.494], [2.147, 6.113, 0.705], [0.555, 9.005, 1.329]], "O": [[10.64, 2.552, 10.25], [3.509, 2.585, 6.848], [0.851, 2.995, 3.595], [5.611, 5.454, 10.947], [1.259, 4.651, 6.144], [2.852, 7.032, 5.248], [8.811, 4.928, 0.177], [0.896, 10.277, 10.748], [0.28, 7.033, 6.785], [9.599, 7.775, 9.112], [2.671, 1.234, 4.307], [3.29, 5.801, 2.258], [1.207, 9.976, 2.964], [2.354, 2.062, 9.49], [3.339, 10.768, 6.278], [6.493, 3.794, 2.107], [6.437, 3.289, 7.445], [7.888, 9.656, 3.449], [8.605, 1.205, 8.022], [3.447, 3.946, 4.554], [4.499, 5.454, 7.154], [4.997, 1.051, 2.783], [5.433, 8.308, 1.492], [9.675, 8.899, 1.533], [8.066, 10.107, 10.281], [5.674, 9.286, 9.896], [8.266, 1.859, 2.962], [6.636, 10.678, 1.291], [0.794, 7.588, 10.742], [7.304, 1.896, 10.91], [6.165, 7.147, 8.655], [8.05, 9.132, 7.447], [2.607, 8.035, 7.945], [6.016, 10.696, 5.941], [2.229, 4.96, 8.63], [5.838, 2.09, 5.198], [10.402, 0.706, 1.965], [9.716, 3.136, 6.471], [8.386, 0.573, 5.476], [9.988, 5.297, 4.628], [10.795, 0.576, 4.65], [9.585, 8.839, 5.339], [3.053, 9.684, 0.73], [5.729, 0.659, 8.419], [2.07, 1.561, 1.378], [8.422, 5.836, 7.031], [10.806, 10.376, 7.538], [4.268, 9.735, 3.709], [4.593, 0.742, 0.16], [1.004, 1.686, 6.83], [0.891, 7.208, 2.214], [10.581, 4.938, 8.815], [0.421, 5.005, 0.348], [7.469, 7.391, 11.057], [6.187, 5.133, 5.12], [3.346, 7.189, 10.509], [2.982, 10.527, 9.061], [6.26, 7.876, 5.727], [7.479, 6.76, 2.549], [2.746, 4.234, 0.067]], "Sc": [[7.597, 8.827, 1.528], [10.237, 6.213, 10.314], [2.666, 0.953, 7.711], [6.675, 1.791, 1.798], [7.548, 9.444, 5.471], [2.195, 8.75, 9.764]], "Sr": [[1.474, 5.59, 3.879], [10.172, 3.16, 1.454], [3.742, 3.338, 2.146], [9.593, 7.328, 3.512], [4.891, 7.072, 3.723], [8.537, 3.45, 9.098], [1.85, 9.237, 5.186], [10.012, 0.298, 10.026], [8.053, 3.723, 4.558], [4.372, 3.951, 9.267], [4.766, 9.331, 7.579]]}}, "structure_relaxed_by_dft": {"cubic_cell_side_angstrom": 11.049, "positions_angstrom": {"Hf": [[4.639, 10.201, 1.795], [1.142, 3.762, 9.816], [10.289, 5.106, 6.579], [6.47, 6.25, 6.796], [1.883, 2.864, 5.386], [6.336, 0.201, 10.244], [1.113, 0.97, 3.004], [7.7, 8.399, 9.28], [2.425, 6.251, 7.047], [2.566, 0.492, 10.798], [4.531, 0.417, 4.72], [4.896, 3.766, 5.887], [10.102, 1.084, 6.576], [7.172, 5.418, 1.122], [10.053, 8.57, 7.214], [5.269, 7.407, 10.675], [6.855, 1.313, 6.916], [9.185, 0.116, 3.505], [2.151, 6.116, 0.676], [0.595, 9.022, 1.341]], "O": [[10.622, 2.548, 10.241], [3.5, 2.593, 6.831], [0.823, 2.99, 3.609], [5.585, 5.421, 10.957], [1.249, 4.654, 6.129], [2.843, 7.008, 5.217], [8.812, 4.916, 0.172], [0.88, 10.272, 10.711], [0.264, 7.015, 6.764], [9.59, 7.757, 9.088], [2.677, 1.243, 4.307], [3.303, 5.812, 2.228], [1.236, 9.979, 2.983], [2.365, 2.063, 9.477], [3.332, 10.76, 6.263], [6.551, 3.778, 2.124], [6.428, 3.298, 7.428], [7.83, 9.62, 3.45], [8.586, 1.188, 8.027], [3.438, 3.95, 4.525], [4.475, 5.446, 7.122], [4.985, 1.052, 2.773], [5.417, 8.298, 1.474], [9.677, 8.971, 1.582], [8.03, 10.052, 10.298], [5.672, 9.252, 9.859], [8.281, 1.79, 2.976], [6.61, 10.662, 1.294], [0.785, 7.58, 10.728], [7.3, 1.866, 10.888], [6.148, 7.097, 8.662], [8.038, 9.109, 7.43], [2.567, 8.043, 7.887], [6.005, 10.684, 5.945], [2.224, 4.966, 8.614], [5.833, 2.089, 5.181], [10.408, 0.694, 1.959], [9.683, 3.126, 6.47], [8.38, 0.548, 5.477], [9.961, 5.28, 4.606], [10.801, 0.573, 4.66], [9.605, 8.9, 5.307], [2.988, 9.655, 0.764], [5.699, 0.673, 8.403], [2.081, 1.575, 1.375], [8.409, 5.862, 7.024], [10.8, 10.36, 7.55], [4.282, 9.711, 3.721], [4.567, 0.688, 0.156], [0.998, 1.704, 6.837], [0.888, 7.208, 2.197], [10.564, 4.918, 8.788], [0.428, 4.995, 0.339], [7.462, 7.355, 11.043], [6.19, 5.128, 5.102], [3.337, 7.197, 10.453], [2.976, 10.503, 9.05], [6.219, 7.871, 5.746], [7.483, 6.756, 2.55], [2.755, 4.237, 0.051]], "Sc": [[7.593, 8.838, 1.514], [10.226, 6.204, 10.289], [2.665, 0.954, 7.701], [6.695, 1.753, 1.811], [7.513, 9.432, 5.462], [2.153, 8.74, 9.705]], "Sr": [[1.474, 5.57, 3.842], [10.15, 3.157, 1.458], [3.789, 3.354, 2.113], [9.586, 7.338, 3.522], [4.897, 7.07, 3.714], [8.516, 3.44, 9.087], [1.831, 9.221, 5.2], [9.945, 0.304, 10.089], [8.038, 3.704, 4.499], [4.376, 3.946, 9.232], [4.741, 9.306, 7.558]]}}, "run_times": ["melt and quench on the learned potential PET-MAD-S 1.6 (with VASP's single points, to correct its pressure), 6 runs (97 to 102 atoms): 6,311 to 14,009 s each on 4 vCPUs (AMD EPYC).", "r²SCAN+rVV10 relaxation in VASP, 6 runs (97 to 102 atoms): 407 to 1,827 s each on 16 vCPUs (AMD EPYC).", "r²SCAN response to a field in VASP, 4 runs (97 to 102 atoms): 1,240 to 2,580 s each on 16 vCPUs (AMD EPYC, Intel Xeon).", "r²SCAN+rVV10 force constants in VASP, 4 runs (97 to 102 atoms): 781 to 2,306 s each on 16 vCPUs (AMD EPYC, Intel Xeon).", "r²SCAN+rVV10 elastic constants in VASP, 6 runs (97 to 102 atoms): 1,063 to 1,989 s each on 16 vCPUs (AMD EPYC, Intel Xeon).", "HSE06 levels in VASP, 4 runs (97 to 102 atoms): 262 to 451 s each on 16 vCPUs (AMD EPYC, Intel Xeon).", "r²SCAN optical spectrum in VASP, 4 runs (97 to 102 atoms): 1,198 to 1,616 s each on 16 vCPUs (AMD EPYC)."]}